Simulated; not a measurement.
{"formula": "LaIBr2", "space_group": "Cmcm", "property": "relaxed structure and formation energy", "method": {"name": "r²SCAN+rVV10", "program": "dft"}, "notes": ["The values with spin–orbit coupling rest on a further run, with no atom moved. All the others leave it out.", "The hull is built from a list of measured and predicted phases of these elements, in the same method. Most of those were relaxed by a learned potential and then loosely by DFT, which in a few left the potential's cell as it was.", "The gap of a halide in r²SCAN+rVV10 is typically 25 to 35% too narrow, by our tests.", "With spin–orbit coupling a gap in r²SCAN+rVV10 is usually too narrow, so it needn't be nearer the real one than the gap without."], "caution": "Some of these results are doubtful; see the notes after them.", "values": {"formation_energy_eV_per_atom": -2.113, "energy_above_hull_meV_per_atom": 12, "cohesive_energy_eV_per_atom": 4.27, "band_gap_eV": 2.59, "gap_is_direct": false, "least_direct_gap_eV": 2.76, "density_g_per_cm3": 5.45, "volume_Å3_per_atom": 32.43, "magnetic_order": "none", "formation_energy_with_spin_orbit_eV_per_atom": -2.105, "band_gap_with_spin_orbit_eV": 2.4, "least_direct_gap_with_spin_orbit_eV": 2.67, "dimensions_of_bonding": 3, "is_polar": false, "nearest_neighbours_Å": {"La–Br": 3.07, "La–I": 3.24}, "neighbours": {"La": "6 Br (4 at 3.07 and 2 at 3.19 Å) and 3 I (2 at 3.24 and 1 at 3.92 Å)", "I": "3 La (2 at 3.24 and 1 at 3.92 Å, the nearest two 86° apart)", "Br": "3 La (2 at 3.07 and 1 at 3.19 Å)"}, "lowest_mixture_of_other_formulas": [{"formula": "LaBr3", "space_group": "P6_3/m", "share_of_atoms": 0.667, "formation_energy_eV_per_atom": -2.301, "structure_is_from": "the Materials Project"}, {"formula": "LaI3", "space_group": "Cmcm", "share_of_atoms": 0.333, "formation_energy_eV_per_atom": -1.773, "structure_is_from": "the Materials Project"}], "energy_above_that_mixture_meV_per_atom": 12}, "structure": {"cell": {"a": 4.429, "b": 12.568, "c": 9.321}, "sites": [["La", "4c", 0, 0.2524, 0.25], ["I", "4c", 0, 0.5644, 0.25], ["Br", "8f", 0, 0.1497, 0.5633]], "relaxed_in": "r²SCAN+rVV10", "before_relaxation": {"source": "a calculated one, made by putting other elements into a structure from the Materials Project or the Crystallography Open Database and relaxing it with the learned potential PET-OMat", "space_group": "Cmcm", "cell": {"a": 4.326, "b": 15.074, "c": 9.431}, "sites": [["La", "4c", 0, 0.2405, 0.25], ["I", "4c", 0, 0.5849, 0.25], ["Br", "8f", 0, 0.1646, 0.5695]]}}, "notes_on_the_results": {"notes": ["DFT reaches this structure both by itself and after a learned potential has taken the relaxation's first steps. No distortion of lower symmetry was looked for, except any that an order of spins or orbitals brings, so the crystal may be unstable against one.", "The crystal's relaxation moved far from the starting structure.", "Through its 3 I and 6 Br, La shares faces with 2 La, edges with 4 La, and corners with 4 La.", "The crystal's strongest bonds, judged by their lengths, formed layers before its relaxation, and now form a three-dimensional network. A bond that joins them, La–I, has shortened from 5.19 to 3.92 Å.", "The formation energy is relative to double hcp La, solid I₂ and solid Br₂.", "Another structure of this formula, one from OQMD in space group P2_1/m, lies 11 meV per atom below the crystal. That structure has a formation energy of −2.124 eV per atom and 33.3 Å³ per atom, and is listed with 8 atoms in its primitive cell. On its own mesh of k-points, that structure's gap is 3.0 eV in r²SCAN+rVV10.", "No moments survive from a start with parallel spins.", "The band gap is indirect, from Γ to the zone-boundary point k = (0, 1, 0). The least direct gap lies at the zone-boundary point k = (0, 1, 0). Here k is in the reciprocal axes of the conventional cell."], "on_the_method": {"known_error": "On compounds with a large volume per atom in our tests, it missed measured formation enthalpies by 0.06 eV per atom and volumes by 1.7% on average. Its competing phases and elements may have used any of our builds. Put on one zero, their energies agreed within 0.13 meV per atom in nine of ten, but about one magnetic run in fifty ended in another state."}}, "run_times": {"relaxation_and_ground_state": ["The learned potential PET-MAD, first guess at the structure, which DFT may not use (8 atoms): 14 s on 4 vCPUs (AMD EPYC).", "r²SCAN+rVV10 single point, 3 runs (8 atoms): from 8 s (45 k-points) to 18 s (48 k-points, spin-polarised) on 4 vCPUs (Intel Xeon), summing to 43 s.", "r²SCAN+rVV10 relaxation, 3 runs (8 atoms): from 13 s (45 k-points, 6 steps) to 20 s (48 k-points, 8 steps) on 4 vCPUs (Intel Xeon), summing to 47 s.", "r²SCAN+rVV10 relaxation (8 atoms, 144 k-points, 2 steps): 8 s on 16 vCPUs (Intel Xeon).", "r²SCAN+rVV10 single point with band energies, 2 runs (8 atoms, 48 k-points): 17 s (bands at 9 k-points) and 33 s (bands at 62 k-points) on 4 vCPUs (Intel Xeon).", "r²SCAN+rVV10+SOC single point with band energies, 2 runs (8 atoms, 45 k-points): 3 s (bands at 11 k-points) and 11 s (with a search for the band edges over many further k-points) on 16 vCPUs.", "Together these used 16 vCPU-minutes."]}}